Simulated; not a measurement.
{"material": "amorphous SiO₂/largely crystalline HfO₂ with an oxide layer of Ho, at 3.6×10¹⁴ cations/cm²", "family": "thinner and thicker dipole layers between amorphous silica and largely crystalline hafnia", "design": {"dopant": "Ho", "codopant": null, "share": 50, "cations": 4}, "added_cations_1e14_per_cm2": {"Ho": 3.63}, "method": "Learned potentials made this structure. NEP89 quenched the two films, and PET-MAD relaxed them, and then, with every mass set to 25 u, melted the middle of the stack at 5000 K, held it at 3200 K for 4.5 ps, cooled it to 1400 K in 9 ps and then to 100 K, and relaxed it. r²SCAN in our DFT code at 500 eV (PAW, Γ point, dipole correction) then relaxed it for up to 12 steps, towards 0.12 eV/Å. Atoms tagged 0 stayed where the potentials put them, and those tagged 2 moved as one body. The undoped stacks' and crystalline oxides' values were calculated beforehand in our DFT code, with the same PAW files. A threshold shift is the vacuum step of a blank, which is the same stack with a layer of HfO₂, less this stack's. The learned potential is poor for open 4f shells, so it melted Y in place of Ho, and only the DFT relaxation tells the two apart. There Ho is trivalent, with its 4f electrons held in the core, so their levels are left out of the gap. The blank's layer has as many cations as this one. What HSE06 adds to the blank is taken from a blank with eight. No cell was tested for whether bonds still join the silica to the hafnia.", "check_against_measurements": "At this dose the method failed its check. With La, Al and Y, mean shifts from the blank were 0.165 V off, where predicting no shift gives 0.166, though the three came out in the measured order. From the stack with no layer, which wasn't the check's zero, they were 0.05 V off. The measured values were interpolated or scaled from other doses, and the other elements and quantities are unchecked at this one. No measured shift was compared for Ho.", "limits": "There is no silicon channel, gate metal or fixed charge, and the layer was put at the interface by hand. The potentials have no explicit long-range electrostatics. PET-MAD's energies favour large dipoles more than r²SCAN's do, so it probably exaggerates differences between layers. The slab's free faces can set its gap. The melt's height is fixed by an assumed volume for each oxide, which the added thickness mostly repeats.", "note": "This is one small glass. Its step scatters from glass to glass by 0.6 to 1.2 V, depending on the layer, so only the mean of many is a prediction. A state's shares are as our DFT code divides it among the atoms, and another division would give other shares.", "caution": "Some of these results are doubtful; see the notes after them.", "zero_of_the_shifts": "The blank only adds HfO₂ to HfO₂, which should shift nothing, yet its vacuum step lies 0.21 ± 0.05 V from that of the stack with no layer, for an unknown cause. So the zero of these shifts is unsure by about that much, and those from the blank were mostly more negative than the measured ones. This layer's mean shift is negative from the blank and positive from the stack with no layer, so the calculation doesn't show which way it moves a threshold.", "threshold_shift_of_all_cells_V": {"mean": -0.063, "standard_error": 0.062, "cells": 128, "mean_from_the_stack_with_no_layer": 0.15}, "r2SCAN": {"vacuum_step_hafnia_less_silica_eV": -0.826, "slab_gap_eV": 4.317, "highest_filled_state_shares": {"O": 0.94, "Si": 0.0, "Hf": 0.06, "Ho": 0.0}, "lowest_empty_state_shares": {"O": 0.39, "Si": 0.0, "Hf": 0.61, "Ho": 0.0}, "threshold_shift_V": -0.548, "largest_force_left_eV_per_angstrom": 0.117, "dopants": {"Ho": {"effective_coordination_number": 5.5, "oxygen_bond_angstrom": 2.244, "share_of_its_oxygens_on_Si": 0.2, "share_of_its_oxygens_on_Hf": 0.9}}, "Si_O_Si_bridges": 45, "oxygens_on_one_Si": 6, "O_O_bonds": 0}, "structure_from_the_learned_potentials": {"cell_angstrom": [10.5, 10.5, 28.0], "elements": "O O O O Si O Si O O O O O Si O O Si Si Si O Si Si O O O Si O Si O O Si O O O Si O O O O O Si Si O O Si O O O O O Si Si O O O O O O Si Si O Si O O O Si Si O O Si O O Si O Hf Hf O O O O O O O O O O O O Hf O O Hf Hf O O O Hf Hf O O Hf O Hf Hf O Hf Hf Hf Hf O O Hf O Hf O O O O O O O O O O Hf O O O O Hf Hf Hf Hf O O O O Hf O Hf O O Hf O O O Ho Ho Ho O O O Ho O O", "tags": "0100111100100001010001101111000100100000111011001000101111110001101011012121122222111221122212221112111211211122221211112111212221121222222121111111111111", "positions_angstrom": [[7.958, 3.794, 7.734], [6.367, 8.637, 10.058], [5.118, 6.359, 5.434], [9.864, 5.05, 6.183], [2.901, 9.585, 9.704], [0.875, 2.756, 9.906], [3.331, 4.591, 11.06], [6.856, 9.999, 12.296], [9.252, 0.925, 7.886], [0.346, 1.408, 5.752], [4.586, 3.722, 11.677], [6.62, 9.999, 7.748], [1.799, 3.466, 8.696], [5.679, 4.941, 7.523], [5.818, 0.955, 5.575], [10.078, 7.396, 12.394], [1.825, 1.175, 6.43], [6.207, 8.676, 11.666], [1.164, 7.209, 6.641], [4.845, 2.131, 6.126], [5.746, 4.946, 5.89], [6.39, 3.482, 9.779], [6.755, 2.137, 12.038], [1.703, 10.051, 6.436], [1.056, 1.247, 10.505], [3.727, 6.19, 11.065], [7.67, 6.114, 11.633], [6.994, 4.707, 11.928], [5.318, 7.782, 7.764], [0.31, 5.913, 7.215], [3.46, 8.271, 6.089], [2.072, 4.323, 12.014], [8.858, 8.914, 8.914], [5.643, 9.071, 8.697], [2.589, 8.565, 10.949], [2.117, 8.838, 8.514], [7.311, 4.863, 5.425], [4.976, 3.59, 5.374], [1.847, 2.175, 7.718], [2.095, 8.552, 6.916], [9.249, 7.427, 9.492], [0.101, 0.558, 14.666], [7.9, 0.642, 10.163], [9.296, 1.217, 6.256], [6.822, 7.316, 12.288], [3.095, 4.019, 9.529], [4.357, 10.012, 9.015], [9.771, 6.56, 8.24], [8.035, 6.484, 10.103], [6.4, 3.652, 8.207], [5.002, 7.804, 6.164], [8.697, 2.614, 5.68], [10.248, 7.575, 10.77], [8.28, 0.032, 5.706], [10.41, 0.211, 10.047], [8.965, 0.818, 12.67], [4.935, 6.158, 16.514], [9.062, 0.014, 9.197], [7.635, 0.795, 11.747], [0.802, 6.635, 13.08], [6.719, 10.214, 6.111], [3.318, 1.574, 5.852], [5.481, 2.404, 7.636], [1.096, 1.14, 12.13], [10.439, 1.299, 13.222], [8.514, 4.124, 6.238], [2.439, 0.588, 10.04], [6.064, 8.851, 5.486], [6.133, 3.477, 11.351], [4.692, 8.672, 12.052], [1.253, 4.799, 7.947], [3.483, 7.583, 11.936], [6.28, 2.609, 20.802], [8.708, 9.633, 18.63], [7.745, 2.606, 22.195], [8.999, 6.078, 12.591], [1.796, 6.391, 16.684], [1.027, 6.109, 20.806], [1.027, 9.614, 20.802], [1.03, 2.612, 20.812], [9.003, 9.622, 20.605], [3.791, 7.863, 22.561], [10.144, 4.329, 18.867], [7.607, 4.332, 18.79], [7.511, 8.061, 18.567], [6.597, 4.355, 22.624], [3.754, 9.623, 20.606], [0.731, 0.75, 17.124], [5.017, 4.234, 18.904], [3.789, 4.361, 22.572], [5.167, 7.857, 21.096], [7.75, 6.106, 22.194], [7.0, 4.497, 15.097], [1.352, 7.862, 22.614], [9.005, 2.61, 20.613], [5.161, 0.859, 21.094], [6.172, 4.374, 17.156], [7.361, 8.388, 15.613], [7.687, 0.714, 15.194], [10.411, 0.862, 21.097], [4.856, 0.862, 18.902], [5.94, 7.786, 17.187], [3.677, 9.745, 18.401], [6.602, 7.857, 22.62], [0.702, 4.538, 16.822], [8.864, 9.562, 14.834], [7.75, 9.611, 22.191], [3.71, 2.754, 18.439], [10.264, 0.857, 18.905], [1.882, 9.292, 17.364], [2.499, 6.109, 22.191], [6.277, 9.608, 20.806], [2.498, 2.61, 22.2], [9.037, 4.361, 22.568], [1.911, 4.332, 14.98], [1.345, 0.859, 22.624], [9.805, 6.092, 17.087], [10.226, 2.541, 16.822], [10.046, 7.907, 15.309], [2.226, 3.82, 17.794], [9.036, 0.859, 22.57], [10.132, 7.918, 18.916], [7.265, 6.143, 17.111], [8.604, 6.087, 18.636], [6.594, 0.859, 22.62], [4.929, 9.572, 16.793], [3.787, 0.862, 22.568], [1.349, 4.363, 22.626], [10.414, 7.862, 21.093], [8.833, 2.675, 18.5], [0.504, 7.848, 17.016], [10.413, 4.359, 21.1], [7.668, 0.787, 18.48], [9.004, 6.112, 20.609], [9.041, 7.863, 22.562], [3.757, 6.107, 20.608], [2.498, 9.614, 22.19], [3.754, 2.614, 20.614], [5.162, 4.356, 21.1], [9.734, 9.799, 16.871], [6.278, 6.105, 20.809], [0.725, 4.64, 13.449], [4.8, 8.071, 18.867], [9.852, 4.677, 15.058], [7.533, 2.789, 16.932], [8.404, 2.885, 14.923], [8.354, 6.296, 15.18], [6.188, 0.956, 16.831], [4.876, 2.749, 16.753], [9.354, 8.678, 13.02], [2.491, 1.089, 17.934], [3.292, 6.018, 15.192], [10.157, 2.884, 13.348], [3.282, 7.185, 13.464]]}, "structure_after_r2SCAN": {"cell_angstrom": [10.5, 10.5, 28.0], "elements": "O O O O Si O Si O O O O O Si O O Si Si Si O Si Si O O O Si O Si O O Si O O O Si O O O O O Si Si O O Si O O O O O Si Si O O O O O O Si Si O Si O O O Si Si O O Si O O Si O Hf Hf O O O O O O O O O O O O Hf O O Hf Hf O O O Hf Hf O O Hf O Hf Hf O Hf Hf Hf Hf O O Hf O Hf O O O O O O O O O O Hf O O O O Hf Hf Hf Hf O O O O Hf O Hf O O Hf O O O Ho Ho Ho O O O Ho O O", "tags": "0100111100100001010001101111000100100000111011001000101111110001101011012121122222111221122212221112111211211122221211112111212221121222222121111111111111", "positions_angstrom": [[7.958, 3.794, 7.734], [6.32, 8.694, 10.109], [5.118, 6.359, 5.434], [9.864, 5.05, 6.183], [2.914, 9.578, 9.71], [0.84, 2.782, 9.851], [3.378, 4.689, 10.96], [6.863, 10.135, 12.308], [9.252, 0.925, 7.886], [0.346, 1.408, 5.752], [4.598, 3.832, 11.672], [6.62, 9.999, 7.748], [1.799, 3.466, 8.696], [5.679, 4.941, 7.523], [5.818, 0.955, 5.575], [10.085, 7.721, 12.268], [1.825, 1.175, 6.43], [6.231, 8.757, 11.731], [1.164, 7.209, 6.641], [4.845, 2.131, 6.126], [5.746, 4.946, 5.89], [6.392, 3.579, 9.779], [6.744, 2.235, 11.996], [1.703, 10.051, 6.436], [1.056, 1.293, 10.477], [3.887, 6.252, 10.87], [7.745, 6.2, 11.646], [7.084, 4.777, 11.943], [5.318, 7.782, 7.764], [0.31, 5.913, 7.215], [3.46, 8.271, 6.089], [2.036, 4.582, 11.82], [8.858, 8.914, 8.914], [5.643, 9.071, 8.697], [2.712, 8.561, 10.963], [2.117, 8.838, 8.514], [7.311, 4.863, 5.425], [4.976, 3.59, 5.374], [1.847, 2.175, 7.718], [2.095, 8.552, 6.916], [9.256, 7.448, 9.463], [0.216, 1.308, 14.605], [7.936, 0.69, 10.168], [9.296, 1.217, 6.256], [6.925, 7.412, 12.325], [3.136, 3.993, 9.477], [4.357, 10.012, 9.015], [9.771, 6.56, 8.24], [8.044, 6.54, 10.096], [6.4, 3.652, 8.207], [5.002, 7.804, 6.164], [8.697, 2.614, 5.68], [10.307, 7.731, 10.656], [8.28, 0.032, 5.706], [10.425, 0.221, 10.062], [9.02, 1.067, 12.662], [5.017, 7.001, 16.414], [9.076, 0.016, 9.204], [7.653, 0.922, 11.738], [0.877, 7.156, 12.989], [6.719, 10.214, 6.111], [3.318, 1.574, 5.852], [5.481, 2.404, 7.636], [1.084, 1.439, 12.086], [10.446, 1.862, 13.115], [8.514, 4.124, 6.238], [2.43, 0.576, 10.074], [6.064, 8.851, 5.486], [6.148, 3.592, 11.348], [4.744, 8.635, 12.235], [1.253, 4.799, 7.947], [3.583, 7.514, 11.918], [6.389, 3.535, 20.546], [8.801, 10.538, 18.384], [7.854, 3.532, 21.938], [9.155, 6.261, 12.47], [1.852, 7.118, 16.221], [1.136, 7.035, 20.549], [1.136, 10.54, 20.545], [1.139, 3.538, 20.555], [9.112, 10.548, 20.348], [3.9, 8.789, 22.304], [10.319, 5.164, 18.604], [7.784, 5.277, 18.548], [7.584, 8.971, 18.319], [6.706, 5.28, 22.368], [3.863, 10.549, 20.349], [0.801, 1.566, 16.828], [5.154, 5.105, 18.679], [3.898, 5.287, 22.315], [5.276, 8.783, 20.839], [7.858, 7.032, 21.937], [7.104, 5.376, 14.894], [1.461, 8.788, 22.358], [9.114, 3.536, 20.356], [5.27, 1.785, 20.838], [6.336, 5.308, 16.989], [7.42, 9.188, 15.348], [7.789, 1.537, 15.059], [10.52, 1.788, 20.84], [4.942, 1.815, 18.616], [5.996, 8.667, 16.942], [3.773, 10.676, 18.142], [6.711, 8.783, 22.364], [0.695, 5.326, 16.635], [8.885, 10.309, 14.639], [7.858, 10.537, 21.934], [3.797, 3.677, 18.175], [10.35, 1.723, 18.654], [1.974, 10.165, 17.167], [2.608, 7.035, 21.934], [6.386, 10.534, 20.549], [2.607, 3.536, 21.943], [9.146, 5.287, 22.312], [1.841, 4.652, 14.854], [1.454, 1.785, 22.367], [9.893, 6.965, 16.819], [10.257, 3.354, 16.61], [10.209, 8.8, 15.084], [2.468, 4.873, 17.422], [9.145, 1.784, 22.313], [10.234, 8.782, 18.652], [7.385, 7.07, 16.843], [8.706, 7.087, 18.378], [6.703, 1.785, 22.364], [5.04, 10.497, 16.558], [3.896, 1.788, 22.311], [1.458, 5.289, 22.369], [10.523, 8.788, 20.836], [8.92, 3.533, 18.269], [0.691, 8.64, 16.736], [10.522, 5.285, 20.844], [7.732, 1.672, 18.234], [9.113, 7.038, 20.352], [9.15, 8.789, 22.305], [3.866, 7.033, 20.352], [2.607, 10.54, 21.933], [3.863, 3.54, 20.357], [5.27, 5.282, 20.843], [9.789, 10.614, 16.644], [6.387, 7.031, 20.552], [0.808, 5.152, 13.296], [4.881, 9.002, 18.62], [9.905, 5.399, 14.883], [7.588, 3.667, 16.735], [8.449, 3.724, 14.746], [8.474, 7.126, 14.905], [6.239, 1.892, 16.608], [4.926, 3.774, 16.441], [9.178, 8.869, 12.893], [2.577, 2.034, 17.59], [3.482, 6.035, 15.31], [10.084, 3.426, 13.086], [3.353, 6.83, 13.343]]}, "notes_on_the_results": {"known_limit": "Where our DFT code holds a lanthanide's 4f shell in the core, it uses pslibrary's PAW files with an added f projector. That projector was set by agreement with VASP, so a repeat in VASP isn't wholly independent. "}, "run_times": ["melt and quench of 2 cells with the learned potential PET-MAD, 64 runs (154 atoms): 1,901 to 5,498 s each on 4 vCPUs (AMD EPYC, Intel Xeon).", "r²SCAN relaxation in our DFT code, 128 runs (154 atoms): 103 to 530 s each on 16 vCPUs (AMD EPYC, Intel Xeon).", "HSE06 single point in our DFT code, 4 runs (154 atoms): 610 to 1,066 s each on 16 vCPUs (AMD EPYC, Intel Xeon)."]}